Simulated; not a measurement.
{"formula": "VAu5", "space_group": "Cmmm", "property": "electric field gradients and quadrupole couplings", "method": {"name": "r²SCAN", "program": "dft", "known_error": "These runs use the DFT code's usual PAW data, as the ground state did."}, "notes": ["The gradients are for atoms at rest. Vzz is the tensor's principal value of largest size. A coupling is the size of eQVzz/h, for the isotope's tabulated quadrupole moment Q (Stone, IAEA, INDC(NDS)-0833, 2021). A site's number counts its element's sites in the structure's order.", "Spin–orbit coupling is left out, which can move the gradients at and beside Au. In our tests it moved some heavy elements' by next to nothing, and Bi's in Bi₂Se₃ by over half.", "The gradients are those of the magnetic state, whose order, uneven filling of the orbitals or slight distortion can give a site a gradient or an asymmetry that the structure's symmetry forbids. Where it makes a site's atoms differ, the largest is given. An NQR line leaves out the hyperfine field of that order, which would split it.", "The remaining notes are on the crystal's structure and ground state.", "r²SCAN can give a metal moments that are too large, or that the real one lacks, and can choose the wrong order."], "caution": "Some of these results are doubtful; see the notes after them.", "values": {"sites": {"V": {"Vzz_1e21_V_per_m2": null}, "Au1": {"Vzz_1e21_V_per_m2": 3.7, "asymmetry": 0.91, "Vzz_axis": "along a", "isotope": "197Au", "quadrupole_coupling_size_MHz": 48.9, "highest_NQR_line_MHz": 27.6}, "Au2": {"Vzz_1e21_V_per_m2": 2.3, "asymmetry": 0.06, "Vzz_axis": "along a", "isotope": "197Au", "quadrupole_coupling_size_MHz": 30.4, "highest_NQR_line_MHz": 15.2}, "Au3": {"Vzz_1e21_V_per_m2": -5.01, "asymmetry": 0.15, "Vzz_axis": "along a", "isotope": "197Au", "quadrupole_coupling_size_MHz": 66.3, "highest_NQR_line_MHz": 33.3}}}, "structure": {"cell": {"a": 4.17, "b": 12.298, "c": 4.03}, "sites": [["V", "2a", 0, 0, 0], ["Au", "2c", 0.5, 0, 0.5], ["Au", "4i", 0, 0.337, 0], ["Au", "4j", 0, 0.1628, 0.5]], "relaxed_in": "r²SCAN", "starting_structure": "a calculated one from the Alexandria database"}, "ground_state": {"method": "r²SCAN", "program": "dft", "energy_above_hull_meV_per_atom": 39, "magnetic_order": "antiferromagnetic"}, "notes_on_the_results": {"notes": ["In 10²¹ V/m², Vzz comes out as +0.56 (asymmetry 0.11) at V. That isn't given as a value, since it changes much with the k-points.", "At Au1, a coarser mesh of k-points changes the gradient by 8%.", "By Löwdin's projections in the DFT code, Au1's d orbitals hold 9.72 electrons, and dxy + dx²−y² − (dxz + dyz)/2 − dz² is 0.00, with z along the axis of Vzz; Au2's d orbitals hold 9.75 electrons, and dxy + dx²−y² − (dxz + dyz)/2 − dz² is +0.01, with z along the axis of Vzz; Au3's d orbitals hold 9.73 electrons, and dxy + dx²−y² − (dxz + dyz)/2 − dz² is −0.02, with z along the axis of Vzz. These counts move charge from anions to cations, so they compare only between sites with like neighbours, and to about 0.03 electron. A positive imbalance makes Vzz more positive, but uneven p orbitals, which aren't counted, often outweigh it.", "The gradient at Au1, Au2 and Au3 is less sure than the known error says. Those of linear gold(I) were 11 to 38% too small, and those of square-planar gold(III) up to 1.9 mm/s off, most of all where the measured one is near zero.", "Where the asymmetry is near 1, Vzz's sign and axis say little."]}, "run_times": {"this_property": ["r²SCAN single point with electric field gradients (12 atoms, 968 k-points, spin-polarised): 3.8 min on 16 vCPUs (Intel Xeon).", "r²SCAN single point with electric field gradients on a coarser k-mesh as a check (12 atoms, 420 k-points, spin-polarised): 2.3 min on 16 vCPUs (Intel Xeon).", "r²SCAN single point (12 atoms, 420 k-points, spin-polarised): 1.7 min on 16 vCPUs (AMD EPYC).", "Together these used 2.1 vCPU-hours."]}}